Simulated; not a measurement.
{"material": "amorphous SiO₂/largely crystalline HfO₂ with an oxide layer of 50% P and 50% Yb, at 3.6×10¹⁴ cations/cm²", "family": "thinner and thicker dipole layers between amorphous silica and largely crystalline hafnia", "design": {"dopant": "P", "codopant": "Yb", "share": 50, "cations": 4}, "added_cations_1e14_per_cm2": {"P": 1.81, "Yb": 1.81}, "method": "Learned potentials made this structure. NEP89 quenched the two films, and PET-MAD relaxed them, and then, with every mass set to 25 u, melted the middle of the stack at 5000 K, held it at 3200 K for 4.5 ps, cooled it to 1400 K in 9 ps and then to 100 K, and relaxed it. r²SCAN in VASP at 420 eV (PAW, Γ point, dipole correction) then relaxed it for up to 12 steps, towards 0.12 eV/Å. Atoms tagged 0 stayed where the potentials put them, and those tagged 2 moved as one body. A threshold shift is the vacuum step of a blank, which is the same stack with a layer of HfO₂, less this stack's. The learned potential is poor for open 4f shells, so it melted Lu in place of Yb, and only the DFT relaxation tells the two apart. There Yb is trivalent, with its 4f electrons held in the core, so their levels are left out of the gap. In trials with P alone, at eight cations a cell, no chain of bonds joined the silica to the hafnia in 3 of 16 cells. The shift of such a cell is that of two separate faces with the oxide between them, and not of a bonded gate stack. Our DFT code has no PAW file of Eu, Gd or Yb with 4f in the core, so VASP calculated these cells. The undoped ones are our DFT code's. The blank's layer has as many cations as this one. What HSE06 adds to the blank is taken from a blank with eight. No cell was tested for whether bonds still join the silica to the hafnia.", "check_against_measurements": "At this dose the method failed its check. With La, Al and Y, mean shifts from the blank were 0.165 V off, where predicting no shift gives 0.166, though the three came out in the measured order. From the stack with no layer, which wasn't the check's zero, they were 0.05 V off. The measured values were interpolated or scaled from other doses, and the other elements and quantities are unchecked at this one. No measured shift was compared for P. No measured shift was compared for Yb.", "limits": "There is no silicon channel, gate metal or fixed charge, and the layer was put at the interface by hand. The potentials have no explicit long-range electrostatics. PET-MAD's energies favour large dipoles more than r²SCAN's do, so it probably exaggerates differences between layers. The slab's free faces can set its gap. The melt's height is fixed by an assumed volume for each oxide, which the added thickness mostly repeats.", "note": "This is one small glass. Its step scatters from glass to glass by 0.6 to 1.2 V, depending on the layer, so only the mean of many is a prediction. A state's shares are of its weight inside VASP's PAW spheres, and another division would give other shares.", "zero_of_the_shifts": "The blank only adds HfO₂ to HfO₂, which should shift nothing, yet its vacuum step lies 0.21 ± 0.05 V from that of the stack with no layer, for an unknown cause. So the zero of these shifts is unsure by about that much, and those from the blank were mostly more negative than the measured ones. This layer's mean shift is negative from the blank and positive from the stack with no layer, so the calculation doesn't show which way it moves a threshold.", "threshold_shift_of_all_cells_V": {"mean": -0.205, "standard_error": 0.078, "cells": 126, "mean_from_the_stack_with_no_layer": 0.014}, "r2SCAN": {"vacuum_step_hafnia_less_silica_eV": -0.303, "slab_gap_eV": 4.433, "highest_filled_state_shares": {"O": 0.94, "Si": 0.0, "Hf": 0.06, "P": 0.0, "Yb": 0.0}, "lowest_empty_state_shares": {"O": 0.14, "Si": 0.0, "Hf": 0.86, "P": 0.0, "Yb": 0.0}, "threshold_shift_V": -0.382, "largest_force_left_eV_per_angstrom": 0.103, "dopants": {"P": {"effective_coordination_number": 3.93, "oxygen_bond_angstrom": 1.528, "share_of_its_oxygens_on_Si": 0.38, "share_of_its_oxygens_on_Hf": 0.25}, "Yb": {"effective_coordination_number": 4.43, "oxygen_bond_angstrom": 2.114, "share_of_its_oxygens_on_Si": 0.5, "share_of_its_oxygens_on_Hf": 0.2}}, "Si_O_Si_bridges": 43, "oxygens_on_one_Si": 10, "O_O_bonds": 0}, "structure_from_the_learned_potentials": {"cell_angstrom": [10.5, 10.5, 28.0], "elements": "O O O Si O Si Si Si O O O O O O Si O Si Si O O O O O O Si O Si O O Si Si Si O Si O O O Si Si O O O O O O O O Si O O O Si O Si O O O O O O Si O Si O Si O Si O Si O Si O O O O O O O Hf O O O O O O Hf Hf Hf O Hf O Hf O O Hf O O O O O O O O O O Hf O O Hf O O O O Hf O Hf Hf O O O O Hf O Hf O O Hf O O O Hf Hf O O Hf Hf Hf Hf O Hf Hf O O Hf P O O O O O O Yb Yb O O P", "tags": "101000111111111001111000110001010101111100111011101011100000001001110000112112112122122211111222121211211222112211112222212112211111212222212221111111111111", "positions_angstrom": [[5.775, 6.956, 11.47], [4.009, 0.845, 5.681], [2.236, 10.489, 13.28], [4.506, 9.771, 5.796], [3.148, 3.468, 6.148], [2.521, 4.906, 6.745], [3.695, 5.115, 9.657], [9.478, 2.922, 9.083], [6.608, 1.982, 12.075], [0.672, 4.635, 11.575], [4.432, 2.729, 13.288], [0.044, 0.134, 11.932], [3.299, 6.474, 10.41], [9.674, 6.077, 12.931], [5.004, 1.66, 12.216], [4.399, 2.02, 8.041], [7.486, 9.611, 5.987], [5.131, 1.287, 9.32], [0.515, 1.73, 14.171], [3.897, 8.487, 13.816], [8.213, 0.326, 10.861], [7.993, 0.663, 5.846], [10.472, 0.589, 6.23], [8.596, 8.468, 5.573], [7.491, 1.75, 10.758], [7.764, 6.229, 9.887], [9.773, 7.464, 6.129], [3.448, 8.718, 5.085], [9.188, 4.302, 8.258], [3.502, 9.614, 12.782], [3.411, 1.947, 6.744], [0.738, 5.874, 12.777], [0.634, 7.739, 5.239], [1.068, 1.011, 12.863], [2.069, 1.305, 7.402], [3.148, 8.987, 11.306], [1.413, 7.173, 12.077], [9.279, 9.768, 11.468], [1.459, 3.376, 10.853], [8.643, 2.954, 10.523], [2.666, 6.396, 6.037], [0.243, 10.16, 8.626], [9.537, 8.661, 10.303], [2.878, 3.899, 10.328], [1.65, 2.158, 11.855], [9.349, 5.873, 6.056], [5.531, 10.177, 9.452], [2.335, 7.672, 10.859], [1.426, 7.961, 9.558], [8.902, 1.745, 8.124], [6.605, 1.963, 9.431], [9.834, 4.478, 6.77], [5.313, 5.033, 9.764], [4.909, 4.002, 14.179], [0.515, 2.92, 9.58], [1.863, 9.152, 6.925], [10.144, 7.732, 7.706], [6.03, 9.548, 5.214], [9.42, 3.087, 5.964], [0.948, 4.583, 6.919], [9.185, 1.55, 6.524], [3.348, 5.159, 8.102], [6.196, 6.406, 9.92], [7.209, 9.273, 7.55], [2.166, 7.961, 5.81], [6.181, 2.776, 17.135], [0.049, 8.594, 9.033], [6.413, 3.966, 14.711], [1.078, 0.036, 7.286], [4.611, 9.432, 7.394], [5.838, 8.989, 8.348], [5.655, 7.423, 8.737], [0.912, 6.628, 16.782], [6.011, 5.553, 17.115], [1.601, 4.255, 22.863], [3.921, 4.328, 15.448], [0.64, 0.767, 19.314], [4.04, 0.746, 22.913], [10.161, 1.243, 15.904], [2.854, 5.166, 17.626], [1.636, 2.508, 20.906], [0.016, 9.555, 17.065], [1.6, 0.754, 22.859], [6.853, 7.749, 22.864], [8.862, 2.674, 16.064], [5.478, 4.249, 21.39], [0.229, 4.251, 21.387], [8.146, 5.998, 22.487], [0.647, 4.26, 19.225], [7.149, 2.239, 18.815], [5.872, 9.241, 17.066], [1.46, 6.093, 18.788], [2.983, 9.981, 17.877], [4.043, 4.248, 22.914], [5.477, 0.747, 21.391], [9.29, 0.75, 22.915], [4.752, 0.158, 12.704], [1.638, 9.499, 20.905], [8.735, 8.131, 15.177], [9.293, 4.25, 22.913], [8.12, 7.885, 18.382], [2.686, 7.664, 19.013], [9.609, 2.502, 21.097], [1.07, 2.089, 16.924], [8.598, 5.869, 16.871], [8.144, 9.497, 22.489], [9.614, 9.503, 21.1], [4.361, 2.497, 21.1], [7.003, 9.601, 18.71], [3.477, 2.615, 18.445], [6.888, 6.0, 20.904], [9.612, 6.0, 21.094], [5.647, 7.765, 19.256], [4.592, 3.98, 17.62], [8.0, 4.094, 18.543], [7.616, 4.151, 16.306], [8.143, 2.499, 22.49], [4.362, 9.496, 21.097], [6.889, 9.494, 20.906], [6.852, 4.252, 22.86], [1.602, 7.748, 22.857], [2.576, 5.952, 15.758], [1.639, 5.996, 20.901], [9.586, 7.648, 16.97], [0.161, 7.675, 19.126], [4.363, 5.997, 21.097], [0.227, 0.753, 21.39], [5.809, 0.713, 19.31], [4.377, 1.704, 10.701], [5.558, 4.381, 19.324], [1.282, 9.472, 18.672], [1.581, 2.503, 18.732], [9.294, 7.748, 22.91], [1.607, 5.525, 14.076], [0.23, 7.749, 21.385], [5.481, 7.747, 21.39], [2.894, 5.997, 22.486], [2.892, 2.499, 22.488], [4.043, 7.747, 22.914], [7.129, 5.963, 18.681], [2.894, 9.496, 22.488], [6.886, 2.498, 20.907], [6.85, 0.748, 22.86], [4.173, 8.429, 17.944], [6.05, 6.043, 12.716], [3.847, 7.408, 16.24], [4.721, 5.308, 13.129], [6.511, 6.85, 13.893], [8.209, 0.649, 18.298], [7.02, 4.958, 12.288], [8.709, 8.9, 12.734], [8.803, 5.156, 11.306], [5.535, 8.325, 15.036], [9.271, 10.459, 14.582], [6.939, 9.684, 14.298], [8.39, 9.3, 14.23]]}, "structure_after_r2SCAN": {"cell_angstrom": [10.5, 10.5, 28.0], "elements": "O O O Si O Si Si Si O O O O O O Si O Si Si O O O O O O Si O Si O O Si Si Si O Si O O O Si Si O O O O O O O O Si O O O Si O Si O O O O O O Si O Si O Si O Si O Si O Si O O O O O O O Hf O O O O O O Hf Hf Hf O Hf O Hf O O Hf O O O O O O O O O O Hf O O Hf O O O O Hf O Hf Hf O O O O Hf O Hf O O Hf O O O Hf Hf O O Hf Hf Hf Hf O Hf Hf O O Hf P O O O O O O Yb Yb O O P", "tags": "101000111111111001111000110001010101111100111011101011100000001001110000112112112122122211111222121211211222112211112222212112211111212222212221111111111111", "positions_angstrom": [[5.736, 6.899, 11.463], [4.009, 0.845, 5.681], [2.234, 10.505, 13.234], [4.506, 9.771, 5.796], [3.148, 3.468, 6.148], [2.521, 4.906, 6.745], [3.665, 5.086, 9.666], [9.467, 2.914, 9.082], [6.564, 1.945, 12.069], [0.612, 4.634, 11.508], [4.297, 2.629, 13.242], [0.002, -0.013, 11.952], [3.261, 6.447, 10.404], [9.603, 6.08, 12.868], [4.961, 1.6, 12.192], [4.399, 2.02, 8.041], [7.486, 9.611, 5.987], [5.124, 1.281, 9.313], [0.334, 1.59, 14.13], [3.809, 8.426, 13.763], [8.191, 0.294, 10.857], [7.993, 0.663, 5.846], [10.472, 0.589, 6.23], [8.596, 8.468, 5.573], [7.472, 1.719, 10.764], [7.728, 6.188, 9.855], [9.773, 7.464, 6.129], [3.448, 8.718, 5.085], [9.188, 4.302, 8.258], [3.472, 9.584, 12.743], [3.411, 1.947, 6.744], [0.666, 5.868, 12.71], [0.634, 7.739, 5.239], [0.994, 0.94, 12.837], [2.069, 1.305, 7.402], [3.109, 8.976, 11.261], [1.349, 7.168, 12.031], [9.206, 9.685, 11.469], [1.412, 3.354, 10.837], [8.636, 2.915, 10.524], [2.666, 6.396, 6.037], [0.243, 10.16, 8.626], [9.496, 8.616, 10.275], [2.846, 3.869, 10.334], [1.508, 2.128, 11.838], [9.349, 5.873, 6.056], [5.533, 10.176, 9.444], [2.302, 7.656, 10.833], [1.411, 7.942, 9.52], [8.902, 1.745, 8.124], [6.598, 1.959, 9.43], [9.834, 4.478, 6.77], [5.282, 5.004, 9.755], [4.719, 3.926, 14.122], [0.508, 2.904, 9.539], [1.863, 9.152, 6.925], [10.144, 7.732, 7.706], [6.03, 9.548, 5.214], [9.42, 3.087, 5.964], [0.948, 4.583, 6.919], [9.185, 1.55, 6.524], [3.348, 5.159, 8.102], [6.162, 6.38, 9.908], [7.209, 9.273, 7.55], [2.166, 7.961, 5.81], [5.876, 2.598, 17.04], [0.034, 8.594, 9.032], [6.214, 3.884, 14.665], [1.078, 0.036, 7.286], [4.611, 9.432, 7.394], [5.838, 8.989, 8.348], [5.655, 7.423, 8.737], [0.608, 6.408, 16.722], [5.701, 5.379, 17.079], [1.244, 4.014, 22.785], [3.694, 4.238, 15.361], [0.299, 0.542, 19.251], [3.683, 0.504, 22.835], [9.91, 1.11, 15.814], [2.573, 4.981, 17.576], [1.279, 2.267, 20.829], [-0.286, 9.322, 17.037], [1.243, 0.514, 22.782], [6.496, 7.508, 22.786], [8.624, 2.532, 15.965], [5.121, 4.008, 21.312], [-0.127, 4.01, 21.31], [7.789, 5.757, 22.41], [0.344, 4.024, 19.152], [6.754, 2.045, 18.759], [5.556, 9.067, 17.057], [1.144, 5.858, 18.721], [2.645, 9.828, 17.891], [3.686, 4.006, 22.836], [5.12, 0.506, 21.313], [8.934, 0.509, 22.838], [4.748, 0.082, 12.635], [1.281, 9.258, 20.828], [8.543, 7.955, 15.122], [8.937, 4.008, 22.836], [7.789, 7.7, 18.326], [2.351, 7.453, 18.918], [9.252, 2.261, 21.02], [0.783, 1.906, 16.883], [8.3, 5.683, 16.868], [7.787, 9.256, 22.411], [9.257, 9.262, 21.022], [4.004, 2.256, 21.022], [6.697, 9.408, 18.684], [3.166, 2.424, 18.347], [6.531, 5.759, 20.827], [9.255, 5.759, 21.016], [5.306, 7.543, 19.196], [4.28, 3.779, 17.534], [7.653, 3.881, 18.486], [7.356, 3.965, 16.297], [7.786, 2.258, 22.413], [4.006, 9.255, 21.02], [6.532, 9.253, 20.829], [6.496, 4.011, 22.783], [1.245, 7.507, 22.779], [2.314, 5.818, 15.754], [1.282, 5.755, 20.824], [9.3, 7.445, 16.954], [-0.175, 7.423, 19.054], [4.006, 5.756, 21.02], [-0.13, 0.512, 21.312], [5.451, 0.482, 19.244], [4.343, 1.68, 10.677], [5.222, 4.108, 19.251], [0.953, 9.251, 18.639], [1.285, 2.266, 18.692], [8.937, 7.507, 22.832], [1.508, 5.454, 13.996], [-0.127, 7.508, 21.308], [5.124, 7.506, 21.313], [2.537, 5.756, 22.408], [2.536, 2.258, 22.411], [3.686, 7.506, 22.836], [6.807, 5.781, 18.632], [2.537, 9.255, 22.41], [6.529, 2.257, 20.83], [6.493, 0.507, 22.783], [3.844, 8.291, 17.925], [5.956, 5.937, 12.682], [3.536, 7.295, 16.204], [4.607, 5.2, 13.015], [6.364, 6.7, 13.896], [7.848, 0.474, 18.273], [6.946, 4.883, 12.233], [8.548, 8.798, 12.679], [8.743, 5.118, 11.28], [5.34, 8.123, 15.076], [9.03, 10.3, 14.557], [6.731, 9.464, 14.248], [8.186, 9.12, 14.184]]}, "run_times": ["melt and quench of 2 cells with the learned potential PET-MAD, 64 runs (156 atoms): 1,892 to 5,159 s each on 4 vCPUs (AMD EPYC, Intel Xeon).", "r²SCAN relaxation in VASP, 128 runs (156 atoms): 728 to 9,802 s each on 16 vCPUs (AMD EPYC, Intel Xeon).", "HSE06 single point in VASP, 4 runs (156 atoms): 1,035 to 1,265 s each on 16 vCPUs (AMD EPYC, Intel Xeon)."]}